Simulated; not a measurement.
{"reaction": "In(OiPr) → In(OH) + propene", "what": "Loss of an alkene from OiPr in isopropoxoindium, in the gas", "ligands": {"OiPr": "isopropoxo", "OH": "hydroxo"}, "about": "Each species is calculated as one uncharged molecule in vacuum, in its lowest form found, whatever its form in a real solid, liquid or vapour. Molecules are chosen to fill series, and some have never been made.", "series": ["Loss of an alkene from OiPr in M(OiPr), in the gas", "Loss of an alkene from X in InX, in the gas"], "method": {"program": "The DFT code, in Gaussian basis sets, with all electrons and scalar relativity (X2C).", "structures": "Shapes, conformers and spins were searched with the learned potential OrbMol-v2. The lowest few of each spin were then relaxed in PBE0-D3(BJ), which also gave the harmonic vibrations. That used x2c-TZVPPall on C and H, and the energies' basis on other atoms.", "energies": "Single points on those structures, each with a search for lower electronic states, in x2c-TZVPPall (quadruple zeta from K on) with added diffuse functions, and with no counterpoise correction. Open shells are unrestricted, and so is a singlet where that lowers it. Each species has the spin that is lowest in ωB97M-V, which is the main method. ωB97M(2) is a double hybrid.", "CCSD(T)": "On restricted Hartree–Fock orbitals, in x2c-TZVPPall, plus MP2's change on going to x2c-QZVPPall with added diffuse functions. Hf to Hg instead have cc-pwCVTZ-PP and cc-pwCVQZ-PP, with core potentials. The valence is correlated, with any shells just under it, and the rest is frozen. It isn't extrapolated to a complete basis.", "thermal_terms": "An ideal gas at 1 bar, of rigid rotors with PBE0-D3(BJ)'s unscaled harmonic vibrations. The entropy of modes under about 100 cm⁻¹ is damped by Grimme's formula. Only one conformer counts, so entropies and free energies of floppy molecules are rough. All the methods share these terms, and the spin–orbit shift.", "charges_and_bond_orders": "Intrinsic charges and spin populations come from the DFT code's own form of intrinsic atomic orbitals, and bond orders are Wiberg–Mayer indices in similar orbitals.", "spin_orbit_coupling": "Its shift is that of self-consistent two-component PBE0, in a triple-zeta basis with spin–orbit core potentials on heavy atoms. A light degenerate radical has its first-order lowering instead, and a free F, Cl or Br atom has its hydride's shift plus that lowering (an atom's from the DFT code's built-in PBE atom)."}, "check_against_measurements": "This kind of step is unchecked, as the check had no such case. On 16 measured enthalpies of reductive elimination (of H2, CH4, SiH4 or a halogen, mostly from groups 13 and 14), ωB97M-V is off by a mean of 11 kJ/mol (3.7%), and passes the marks that were set beforehand.", "check_of_the_search": "Of 139 random reactions that were searched again, with 2.5 times the effort and other random starts, 0 of 263 species and 2 of 32 saddles came out over 4 kJ/mol lower. The largest fall in a barrier was 41 kJ/mol (13%). The reaction enthalpies moved by a mean of 0.1 kJ/mol (0.04%). That leaves out 1 whose repeat hadn't ended.", "products_less_reactants": {"enthalpy_at_298_K_kJ_per_mol": {"ωB97M-V": 56.1, "PBE0-D3(BJ)": 67.8, "r²SCAN-D4": 63.8, "ωB97M(2)": 59.5, "CCSD(T)": 55.3}, "agreement": "The 5 values agree on its sign. They span 13 kJ/mol, or 22% of ωB97M-V's.", "its_parts_kJ_per_mol": {"ωB97M-V electronic energy": 67.7, "spin–orbit shift": -0.1, "PBE0-D3(BJ) zero-point energy": -14.9, "heating to 298 K": 3.4}, "PBE0-D3(BJ)_entropy_at_298_K_J_per_mol_K": 161, "ωB97M-V_Gibbs_energy_at_1_bar_kJ_per_mol": {"298 K": 8, "500 K": -26, "700 K": -61}, "D3(BJ)_dispersion's_part_of_PBE0's_value_kJ_per_mol": 10.2}, "barrier": {"path": "One step, in the reactant's spin, in which a hydrogen moves from the alkyl group's second carbon to the ligand's donor atom, whose bond to that group breaks. No other mechanism was searched, and one may be faster.", "search": "It's the lowest found in 16 tries with the learned potential OrbMol-v2, refined in PBE0-D3(BJ). It was followed downhill to both sides in PBE0-D3(BJ) too.", "check_against_measurements": "This kind of step is unchecked, as the check had no such case. A check on 9 measured activation energies (of β-hydride elimination from alkyls of B, Al and Ga, and of the decay of SiH4, Si2H6 and GeH4) missed its marks, as only 5 gave a saddle in PBE0. With ωB97M-V added for such saddles, 9 of the same cases give one, and ωB97M-V is off by a mean of 10 kJ/mol (6.3%), and most on Si2H6, whose saddle lies under its products. Its changes between like molecules are 83% off, and too few are clear for a verdict.", "from_the_separate_reactants_to_the_saddle_without_tunnelling": {"enthalpy_at_298_K_kJ_per_mol": {"ωB97M-V": 257.2, "PBE0-D3(BJ)": 251.0, "r²SCAN-D4": 246.5, "ωB97M(2)": 260.4, "CCSD(T)": 258.5}, "agreement": "The 5 values agree on its sign. They span 14 kJ/mol, or 5% of ωB97M-V's.", "its_parts_kJ_per_mol": {"ωB97M-V electronic energy": 277.1, "spin–orbit shift": -0.1, "PBE0-D3(BJ) zero-point energy": -19.9, "heating to 298 K": 0.1}, "PBE0-D3(BJ)_entropy_at_298_K_J_per_mol_K": 0, "ωB97M-V_Gibbs_energy_at_1_bar_kJ_per_mol": {"298 K": 257, "500 K": 257, "700 K": 256}, "D3(BJ)_dispersion's_part_of_PBE0's_value_kJ_per_mol": -1.2}, "saddle_in_PBE0-D3(BJ)": {"imaginary_wavenumber_cm⁻¹": 1409, "breaking": [{"bond": "C–H", "length_Å": 1.603, "order": 0.31}, {"bond": "O–C", "length_Å": 1.634, "order": 0.66}], "forming": [{"bond": "O–H", "length_Å": 1.112, "order": 0.51}], "moving_hydrogen's_intrinsic_charge_e": 0.34, "centre's_intrinsic_charge_e": 0.54, "atoms_Å": "In 0.000 0.000 0.000; C -1.723 -2.909 -0.884; C -2.395 -1.797 -1.645; C -3.779 -1.497 -1.347; O -1.747 -0.395 -1.109; H -0.632 -2.896 -0.979; H -1.988 -2.854 0.175; H -2.071 -3.873 -1.262; H -2.104 -1.769 -2.694; H -2.833 -0.285 -0.894; H -4.427 -1.259 -2.183; H -4.247 -2.088 -0.564"}}, "rates": {"method": "Transition-state theory for this one path, with no tunnelling or recrossing. It's capped where the step or its reverse would outrun the collisions of hard spheres 5 Å across. It's the forward rate alone, in the high-pressure limit, so a small molecule at a reactor's pressure can be far slower, and a surface far faster. The rates aren't checked against measurements, and an error of 10 kJ/mol changes one 8-fold at 300 °C. The methods share their entropies, whose error can be tenfold too, and isn't in the spread.", "200 °C": {"log10_of_the_rate_per_s": {"ωB97M-V": -15.3, "PBE0-D3(BJ)": -14.7, "r²SCAN-D4": -14.2, "ωB97M(2)": -15.7, "CCSD(T)": -15.5}, "spread_across_methods_in_powers_of_ten": 1.5, "in_ωB97M-V": {"set_by": "the saddle", "ΔH_kJ_per_mol": 258, "log10_of_the_prefactor_of_exp(−ΔH/RT)_per_s": 13.1}}, "300 °C": {"log10_of_the_rate_per_s": {"ωB97M-V": -10.3, "PBE0-D3(BJ)": -9.7, "r²SCAN-D4": -9.3, "ωB97M(2)": -10.6, "CCSD(T)": -10.4}, "spread_across_methods_in_powers_of_ten": 1.3, "in_ωB97M-V": {"set_by": "the saddle", "ΔH_kJ_per_mol": 258, "log10_of_the_prefactor_of_exp(−ΔH/RT)_per_s": 13.3}}, "400 °C": {"log10_of_the_rate_per_s": {"ωB97M-V": -6.7, "PBE0-D3(BJ)": -6.2, "r²SCAN-D4": -5.9, "ωB97M(2)": -7.0, "CCSD(T)": -6.8}, "spread_across_methods_in_powers_of_ten": 1.1, "in_ωB97M-V": {"set_by": "the saddle", "ΔH_kJ_per_mol": 259, "log10_of_the_prefactor_of_exp(−ΔH/RT)_per_s": 13.4}}}, "species": [{"species": "In(OiPr)", "name": "isopropoxoindium", "formula": "C3H7InO", "spin": "singlet", "spins_tried": ["singlet", "triplet"], "starts_relaxed": {"by the learned potential": 30, "by DFT, until clearly higher": 4}, "in_PBE0-D3(BJ)": {"bonds_to_the_centre": [{"ligand": "OiPr", "count": 1, "distances_Å": {"In–O": 2.012}, "bond_order": 0.88, "relaxed_force_constant_N_per_m": 217, "ligand's_intrinsic_charge_e": -0.49}], "centre's_charge_e": {"intrinsic": 0.49, "Bader": 0.7}, "dipole_moment_D": 1.33, "highest_filled_level_eV": -6.61, "orbital_gap_eV": 5.27, "zero_point_energy_kJ_per_mol": 253.7, "entropy_at_298_K_J_per_mol_K": 360, "strongest_harmonic_infrared_bands_[cm⁻¹,km/mol]": [[1020, 102], [1198, 251], [2962, 62], [3109, 87], [3127, 55]], "atoms_Å": "In 0.000 0.000 0.000; C -1.264 -3.651 -0.507; C -1.558 -2.489 -1.443; C -2.994 -2.011 -1.295; O -0.659 -1.445 -1.236; H -0.227 -3.972 -0.618; H -1.420 -3.345 0.532; H -1.915 -4.505 -0.712; H -1.427 -2.847 -2.476; H -3.175 -1.680 -0.267; H -3.183 -1.171 -1.964; H -3.707 -2.806 -1.527"}}, {"species": "In(OH)", "name": "hydroxoindium", "formula": "HInO", "spin": "singlet", "spins_tried": ["singlet", "triplet"], "starts_relaxed": {"by the learned potential": 14, "by DFT, until clearly higher": 6}, "in_PBE0-D3(BJ)": {"bonds_to_the_centre": [{"ligand": "OH", "count": 1, "distances_Å": {"In–O": 2.022}, "bond_order": 0.86, "relaxed_force_constant_N_per_m": 235, "ligand's_intrinsic_charge_e": -0.54}], "centre's_charge_e": {"intrinsic": 0.55, "Bader": 0.71}, "dipole_moment_D": 1.95, "highest_filled_level_eV": -6.8, "orbital_gap_eV": 5.38, "zero_point_energy_kJ_per_mol": 29.4, "entropy_at_298_K_J_per_mol_K": 256, "strongest_harmonic_infrared_bands_[cm⁻¹,km/mol]": [[456, 91], [547, 93], [3920, 34]], "atoms_Å": "In 0.000 0.000 0.000; O -0.841 1.158 -1.429; H -0.394 1.818 -1.960"}}, {"species": "propene", "name": "propene", "formula": "C3H6", "smiles": "C=CC", "spin": "singlet"}], "run_times": ["search over shapes, conformers and spins, with the learned potential OrbMol-v2, 3 runs (3 to 12 atoms): 10 to 45 s each on 4 vCPUs (AMD EPYC).", "PBE0-D3(BJ) relaxations and vibrations, in the DFT code, 3 runs (3 to 12 atoms): 12 to 394 s each on 4 vCPUs (AMD EPYC).", "single points in four functionals, with PBE0's charges and bond orders, in the DFT code, 4 runs (3 to 12 atoms): 27 to 244 s each on 4 vCPUs (AMD EPYC).", "PBE0 single points without and with spin–orbit coupling, in the DFT code, 4 runs (3 to 12 atoms): 4 to 18 s each on 4 vCPUs (AMD EPYC).", "CCSD(T) in a triple-zeta basis, and MP2 in a quadruple-zeta one, in the DFT code, 2 runs (12 atoms): 44 to 49 s each on 16 vCPUs (AMD EPYC).", "CCSD(T) in a triple-zeta basis, and MP2 in a quadruple-zeta one, in the DFT code (3 atoms): 7 s on 4 vCPUs (AMD EPYC).", "CCSD(T) in a triple-zeta basis, and MP2 in a quadruple-zeta one, in the DFT code (9 atoms): 7 s on 8 vCPUs (AMD EPYC).", "search for the saddle point, with the learned potential OrbMol-v2 (12 atoms): 85 s on 4 vCPUs (AMD EPYC).", "PBE0-D3(BJ) saddle search and vibrations, in the DFT code (12 atoms): 340 s on 4 vCPUs (AMD EPYC)."]}